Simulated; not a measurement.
{"formula": "Ba2ZnWO6", "space_group": "Fm-3m", "property": "relaxed structure and ground state", "method": {"name": "B3LYP", "program": "dft", "in_general": "The crystal is relaxed with density functional theory in a plane-wave PAW code, using B3LYP, a hybrid functional that was fitted to molecules, with a fifth of exact exchange, with spin. DFT starts from a learned potential's guess (PET-MAD or PET-OMat) where that lies near the starting structure, and from the starting structure too where the guess goes far. A few collinear magnetic orders are tried wherever a moment survives, and the relaxation keeps the starting symmetry unless such an order lowers it. All this is at 0 K, for perfectly ordered crystals, without zero-point energy, spin–orbit coupling, a Hubbard U or long-range dispersion forces. Here r²SCAN relaxes each crystal first and searches its magnetic orders. B3LYP then relaxes it again on a coarser k-mesh, and its energy is corrected to the usual mesh by the change that r²SCAN shows between the two. In HSE06, where we tested it, that leaves an error of about 2 meV per atom in an insulator, and up to 20 in a metal. Where both functionals give a crystal no moments and a gap of over 0.15 eV, and r²SCAN shows that the coarser mesh displaces its structure, that is corrected in the same way."}, "values": {"volume_Å3_per_atom": 13.86, "density_g_per_cm3": 7.43, "formation_energy_eV_per_atom": -2.641, "band_gap_eV": 4.83, "least_direct_gap_eV": 4.88, "magnetic_order": "none"}, "structure": {"cell": {"a": 8.214}, "sites": [["Ba", "8c", 0.25, 0.25, 0.25], ["Zn", "4a", 0, 0, 0], ["W", "4b", 0.5, 0.5, 0.5], ["O", "24e", 0.2645, 0, 0]], "relaxed_in": "B3LYP", "starting_structure": "a calculated one from the Materials Project", "before_relaxation": {"space_group": "Fm-3m", "cell": {"a": 8.261}, "sites": [["Ba", "8c", 0.25, 0.25, 0.25], ["Zn", "4a", 0, 0, 0], ["W", "4b", 0.5, 0.5, 0.5], ["O", "24e", 0.2623, 0, 0]]}}, "notes_on_the_results": {"notes": ["Relaxed Ba₂ZnWO₆: space group Fm-3m, 10 atoms in the primitive cell, 13.86 Å³ per atom, 7.43 g/cm³", "Neighbours: Ba has 12 O at 2.91 Å [BaO₁₂ cuboctahedron]. Zn has 6 O at 2.17 Å [ZnO₆ octahedron]. W has 6 O at 1.93 Å [WO₆ octahedron]. O has 1 W at 1.93 Å, 1 Zn at 2.17 Å (W–O–Zn 180°) and 4 Ba at 2.91 Å. The shortest Ba–Zn distance is 3.56 Å and Ba–W 3.56 Å.", "Formation energy: −2.641 eV per atom, from bcc Ba (space group Im-3m), hcp Zn (space group P6_3/mmc), bcc W (space group Im-3m) and O₂ molecules.", "Magnetism: no moments.", "r²SCAN had relaxed the crystal to 13.42 Å³ per atom.", "Band gap (B3LYP): 4.83 eV, indirect, from Γ to X. The least direct gap is 4.88 eV, at X. On this structure r²SCAN's gap is 3.45 eV, and its least direct gap is 3.50 eV."]}, "run_times": {"this_calculation": ["r²SCAN single point, 4 runs (10 atoms): from 3 s (3×3×3 k-mesh) to 14 s (4×4×4 k-mesh, spin-polarised) on 4 vCPUs (Intel Xeon), summing to 29 s.", "r²SCAN relaxation (10 atoms, 4×4×4 k-mesh, 4 steps): 7 s on 4 vCPUs (AMD EPYC).", "B3LYP relaxation (10 atoms, 3×3×3 k-mesh, 5 steps): 22 s on 16 vCPUs (AMD EPYC).", "r²SCAN single point with band energies, 3 runs (10 atoms, 4×4×4 k-mesh): from 3 s (bands at 6 k-points) to 8 s (bands at 33 k-points) on 4 vCPUs, summing to 15 s.", "B3LYP single point with band energies (10 atoms, 4×4×4 k-mesh, bands at 1 k-point): 37 s on 16 vCPUs (AMD EPYC).", "Together these used 19 vCPU-minutes."]}}